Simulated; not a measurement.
{"formula": "TlCuHfS3", "space_group": "Cmcm", "property": "effective masses", "method": {"name": "r²SCAN without spin–orbit coupling or phonons, as the bare bands' conductivity masses, averaged over each edge's carriers at 300 K", "program": "The DFT code and BoltzTraP2 26.3.1", "known_error": "In our tests against HSE06 with spin–orbit coupling, r²SCAN's mean masses were 8% off for the electrons of 12 semiconductors and 13% off for the holes of nine, which were mostly too light."}, "notes": ["A carrier's mass is the harmonic mean over directions.", "The distance to the next band is the least at one k-point, among the states within 0.1 eV of the edge.", "Values are capped at 50 mₑ. A heavier mass is only rough, and the interpolation's noise can make it far too light.", "Coordinates of k are in the reciprocal axes of the conventional cell.", "The remaining notes are on the crystal's structure and ground state.", "r²SCAN puts Cu's and Ag's filled d levels too high, so such a compound's gap is typically 0.6 to 1.1 eV too narrow, and can close."], "structure": {"cell": {"a": 3.704, "b": 14.248, "c": 9.76}, "sites": [["Tl", "4c", 0, 0.2578, 0.25], ["Cu", "4c", 0, 0.5398, 0.25], ["Hf", "4a", 0, 0, 0], ["S", "4c", 0, 0.9409, 0.25], ["S", "8f", 0, 0.3795, 0.5486]], "relaxed_in": "r²SCAN", "starting_structure": "a calculated one from the Materials Project"}, "values": {"electron_mass_mₑ": 0.73, "electron_masses_by_direction_mₑ": {"along a": 0.29, "along c": 2.4, "along b": 3.9}, "electron_density_of_states_mass_mₑ": 1.2, "effective_density_of_conduction_states_at_300_K_per_cm3": 3.3e+19, "conduction_bottom_at": "Γ", "distance_to_the_next_conduction_band_eV": 0.02, "hole_mass_mₑ": 0.76, "hole_masses_by_direction_mₑ": {"along a": 0.35, "along c": 0.94, "along b": "over 50"}, "hole_density_of_states_mass_mₑ": 1.9, "effective_density_of_valence_states_at_300_K_per_cm3": 6.7e+19, "valence_top_at": "zone-boundary point k = (0, 1, 0)", "distance_to_the_next_valence_band_eV": 0.23}, "ground_state": {"method": "r²SCAN", "program": "dft", "energy_above_hull_meV_per_atom": 0, "magnetic_order": "none"}, "notes_on_the_results": {"notes": ["Holes, whose edge lies at the zone-boundary point k = (0, 1, 0): 0.35 mₑ along a, 0.94 along c and 320 along b, with a harmonic mean of 0.76. Their density-of-states mass, with all bands and valleys, is 1.93 mₑ. At the edge's own wavevector, the next band lies 0.36 eV lower. Among the states within 0.1 eV of the edge, that vertical distance falls to about 0.23 eV."]}, "run_times": {"this_property": ["r²SCAN single point with band energies (12 atoms, 48 k-points, bands at 54 k-points): 32 s on 4 vCPUs (AMD EPYC).", "r²SCAN single point with band energies, 5 runs (12 atoms, 48 k-points): from 12 s (bands at 320 k-points) to 17 s (bands at 251 k-points) on 16 vCPUs (AMD EPYC), summing to 73 s.", "BoltzTraP2, band interpolation and Boltzmann transport (12 atoms, 6 bands, 691 irreducible k-points): 27 s on 4 vCPUs (AMD EPYC).", "Together these used 23 vCPU-minutes."]}}